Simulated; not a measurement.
{"formula": "La2Pd4GeP3", "space_group": "P4mm", "property": "plasma frequency and Fermi velocity", "method": {"name": "r²SCAN", "program": "The DFT code and BoltzTraP2 26.3.1", "known_error": "In our tests on 28 metals, its plasma frequencies missed the measured ones by 13% in the median and were mostly too high, most of all in the magnets Fe and FeSn, at 1.7 and 2.6 times the measured."}, "notes": ["BoltzTraP2 interpolated the bands from 720 irreducible k-points. The sums over the Fermi surface are at 300 K, without spin–orbit coupling. The plasma frequency is Drude's, unscreened. All electrons are taken to have one mean free path λ, which isn't calculated. Correlations that make electrons heavier are left out."], "values": {"plasma_frequency_eV": 4.11, "rms_fermi_velocity_1e5_m_per_s": 5.85, "resistivity_times_mean_free_path_1e-16_ohm_m2": 17.4, "lowest_plasma_frequency_eV": 4.03, "highest_plasma_frequency_eV": 4.26, "resistivity_times_mean_free_path_along_best_axis_1e-16_ohm_m2": 16.8, "resistivity_times_mean_free_path_along_worst_axis_1e-16_ohm_m2": 17.7}, "structure": {"cell": {"a": 4.245, "c": 10.037}, "sites": [["La", "1a", 0, 0, 0], ["La", "1b", 0.5, 0.5, 0.4869], ["Pd", "2c", 0.5, 0, 0.2402], ["Pd", "2c", 0.5, 0, 0.7538], ["Ge", "1a", 0, 0, 0.6153], ["P", "1a", 0, 0, 0.3779], ["P", "1b", 0.5, 0.5, 0.1085], ["P", "1b", 0.5, 0.5, 0.8819]], "relaxed_in": "r²SCAN", "starting_structure": "a calculated one, made by putting other elements into a structure from the Materials Project or the Crystallography Open Database and relaxing it with the learned potential PET-OMat"}, "ground_state": {"method": "r²SCAN", "program": "dft", "energy_above_hull_meV_per_atom": 31, "magnetic_order": "none"}, "notes_on_the_results": {"notes": ["The plasma frequency is 4.03 eV in the ab plane and 4.26 along c, with a root mean square of 4.11. On their own k-mesh, these sums have 0.34 states per eV and atom at the Fermi level.", "The resistivity times λ is 17.7 × 10⁻¹⁶ Ω m² in the ab plane and 16.8 along c, with a harmonic mean of 17.4."]}, "run_times": {"this_property": ["r²SCAN single point with band energies (10 atoms, 256 k-points, bands at 50 k-points): 37 s on 4 vCPUs (AMD EPYC).", "r²SCAN single point with band energies, 6 runs (10 atoms, 256 k-points): from 14 s (bands at 126 k-points) to 36 s (bands at 320 k-points) on 16 vCPUs (AMD EPYC), summing to 2.6 min.", "BoltzTraP2, band interpolation and Boltzmann transport, 4 runs (10 atoms, 4 bands): from 5 s (50 irreducible k-points) to 9 s (720 irreducible k-points) on 4 vCPUs (AMD EPYC), summing to 26 s.", "Together these used 46 vCPU-minutes."]}}